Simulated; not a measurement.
{"formula": "CaSn2Sb2", "space_group": "Cmcm", "property": "orbital make-up of the electronic states", "method": {"name": "r²SCAN+rVV10, with Löwdin's projections of the states", "program": "our DFT code", "known_error": "In our tests on 61 crystals, our DFT code and VASP agreed within 0.05 eV on a centre and 1 point on a share nine times in ten, but another choice of orbitals often changes a share by 10 to 60% of itself, and typically moves a centre by 0.1 eV, or by 0.3 for an early metal's d and 0.7 for a metal's p."}, "notes": ["Our DFT code projects the states on free atoms' orbitals, made orthogonal by Löwdin's method, and our own script averages over energy, so counts and shares are approximate.", "A shell's centre is the mean energy of the middle 80% of its filled states, over all its element's atoms, and its marks are the means around their 10% and 90% points. Its count includes its share of the bonds, so a formally empty shell has one too.", "Energies are from the Fermi level, and states are counted down to −17 eV. A shell may have gaps between its marks, so its centre is a mean and needn't be a level. Weight in a distant band can pull a mark far out, and the centre too.", "Densities of states are of both spins, and are converged to about 5%, except beside narrow peaks and in dips. Those at the Fermi level are averaged over about 0.1 eV, so beside a steep edge they take in its tail.", "The rest of the states lies in shells that aren't named, such as most elements' outer s, or in no orbital, as between the atoms. Most metals' empty p shells aren't projected on, so their neighbours' counts and shares take in part of that weight.", "The empty d shell of Ca is projected on for the shares, and not for the counts.", "The d shell of Ca is wide enough to take in part of the neighbours' states, so its weight at the Fermi level can be too high.", "These states are calculated without spin–orbit coupling, which would split Sb 5p and Sn 5p."], "structure": {"cell": {"a": 4.411, "b": 28.065, "c": 4.534}, "sites": [["Ca", "4c", 0, 0.1625, 0.25], ["Sn", "4c", 0, 0.5517, 0.25], ["Sn", "4c", 0, 0.9482, 0.25], ["Sb", "4c", 0, 0.3693, 0.25], ["Sb", "4c", 0, 0.7508, 0.25]], "relaxed_in": "r²SCAN+rVV10", "starting_structure": "a calculated one from the Alexandria database"}, "values": {"filled_shells": {"Sn 5s": {"electrons_per_atom": 1.7, "centre_eV": -6.61, "lower_mark_eV": -10.4, "upper_mark_eV": -1.6}, "Sn 5p": {"electrons_per_atom": 2.3, "centre_eV": -3.57, "lower_mark_eV": null, "upper_mark_eV": -0.7}, "Sb 5s": {"electrons_per_atom": 1.8, "centre_eV": -9.15, "lower_mark_eV": -11.0, "upper_mark_eV": -4.8}, "Sb 5p": {"electrons_per_atom": 3.7, "centre_eV": -2.59, "lower_mark_eV": -6.1, "upper_mark_eV": -0.7}}, "states_at_the_fermi_level_per_eV_per_atom": 0.32, "mean_states_per_eV_per_atom_in_ranges_from_the_fermi_level": {"−1.5 to 0 eV": 0.48, "−0.3 to 0 eV": 0.35, "0 to 0.3 eV": 0.32, "0 to 1.5 eV": 0.45}, "shares_at_the_fermi_level_percent": {"Sb 5p": 47, "Sn 5p": 28, "Ca 3d": 10, "Sn 5s": 8, "Sb 5s": 3, "the rest": 4}, "states_at_the_fermi_level_per_eV_per_atom_of_its_element": {"Ca 3d": 0.16, "Sn 5s": 0.06, "Sn 5p": 0.22, "Sb 5s": 0.023, "Sb 5p": 0.37}}, "ground_state": {"method": "r²SCAN+rVV10", "program": "our DFT code", "energy_above_hull_meV_per_atom": 135, "magnetic_order": "none"}, "notes_on_the_results": {"notes": ["Part of Sn 5p lies far down, among the s bands, which pull its lower mark down to −9.1 eV, so that isn't given as a value.", "Within 1.5 eV of the Fermi level the density of states, per eV and atom and averaged over about 0.1 eV, is highest (0.64) at +0.70 eV. It stays above half of that from +0.18 to +1.13 eV. Within 1.5 eV of the Fermi level it is lowest (0.30) at +1.20 eV.", "The remaining notes are on the crystal's structure and ground state.", "The crystal lies 135 meV per atom above another structure of this formula, one from Alexandria in space group R-3m."]}, "run_times": {"this_property": ["Our DFT code, r²SCAN+rVV10 single point with density of states, 2 runs (10 atoms, 8×8×8 k-mesh, 15×15×15 k-mesh for the density of states): 93 s to 2.5 min each on 16 vCPUs (Intel Xeon).", "Of these, the runs added for the analysis of the shells (methods run: r²SCAN+rVV10) used 41 vCPU-minutes.", "Of these, the runs added for the analysis of the Fermi level (methods run: r²SCAN+rVV10) used 25 vCPU-minutes.", "A calculation may also rest on runs that weren't added for it."]}}